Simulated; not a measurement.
{"material": "BaGeO₃/KNbO₃ on KNbO₃(001)", "family": "junctions of perovskite oxides", "design": {"substrate": "KNbO3", "face": "001", "first": "BaGeO3", "second": "KNbO3"}, "junction": "BaGeO₃/KNbO₃ on KNbO₃(001)", "structure": "perovskite", "substrate": "KNbO₃", "face": "(001)", "method": {"program": "dft", "version": "0.2.0 for most permittivities and relaxations of superlattices", "settings": "PAW at 520 eV. Each layer is relaxed in r²SCAN as a strained bulk crystal. Its band edges are those of a dielectric-dependent hybrid, which is PBE0 with its share of exact exchange set once to the inverse of the layer's electronic permittivity in r²SCAN. r²SCAN adds the shifts from a finer k-mesh and from spin–orbit coupling. The potentials at the atoms of an r²SCAN superlattice line up the two layers, whose middles are held while the interfaces relax, and the barriers are the mean of its two interfaces'."}, "check_against_measurements": {"summary": "The barrier for holes was compared with five measured junctions (Schafranek et al., 2011; Treske et al., 2015; Baniecki et al., 2017; Kim et al., 2019; Hoffmann et al., 2026), which are too few for a verdict. Two of the five are photoemission values that their authors think 0.3 and 0.4 eV too small, and two more junctions were left out since laboratories disagree. Its mean error was 0.58 eV in a value, more than the measured values' mean size of 0.34 eV, and 0.43 eV in a change between two junctions, which beats predicting no change (0.73 eV) only through one of the five. Two barriers calculated as 1.1 eV were measured as 0.16 and 0.30 eV, and one calculated as −0.54 eV as 0.15 eV. HSE06, which hadn't been chosen beforehand, did better on the same five, with 0.37 eV in a value and 0.16 eV in a change. The barrier for electrons did worse than predicting no change, with a mean error of 1.2 eV on six junctions, whose values were derived from valence offsets and gaps, or from tunnelling fits that their authors call underestimates (Kim et al., 2017 and 2019; Cho et al., 2021). Alloys and the gaps are unchecked.", "properties": {"barrier for holes": {"bar": "missed, with too few cases, an error in a change of 0.43 eV, against a bar of 0.35 and 0.73 for predicting no change, and an error in a value of 0.58 eV, against a bar of 0.17", "least_change_taken_as_resolved": "0.75 eV"}}, "failed": {"barrier for electrons": "an error in a change of 0.83 eV, against a bar of 0.13 and 0.27 for predicting no change"}}, "warnings": "An alloy is one small ordered cell, the interfaces are undoped, and the atoms don't vibrate. Whether a layer could be grown, or would relax its strain, separate or take another structure, is untested. Each bulk layer keeps a centre of inversion, so a ferroelectric is calculated unpolarised. The superlattice's free planes can polarise. In five junctions with a titanate, barring their moves in the plane changed the r²SCAN line-up by up to 0.05 eV. Relaxed in the DFT code's r²SCAN, eleven alloys' lattice constants lay from 0.1% below to 0.8% above the interpolated ones, so an alloy's strains can be out by that much. Two B cations in equal amounts are in rock-salt order, whose gap may be far from a random alloy's. The layers share an AO plane at one interface and a BO₂ plane at the other, and the barriers are the mean of the two. Those planes leave no charge even where the cations' valences differ, so any electron gas is left out.", "definitions": "The barrier for electrons is the second layer's conduction edge less the first's, and that for holes is the first's valence edge less the second's. Of the four methods, the last is the result, and the only one that the check against measurements speaks of. The substrate only sets the lattice in the plane. Strain is positive under tension, against a lattice that in an alloy is interpolated linearly between calculated ones.", "barriers_from_the_first_layer_into_the_second_eV": {"r²SCAN": {"electrons": 1.019, "holes": 0.348}, "HSE06": {"electrons": 1.059, "holes": 0.195}, "dielectric-dependent hybrid": {"electrons": 1.083, "holes": 0.148}, "that hybrid with spin–orbit coupling": {"electrons": 1.043, "holes": 0.147}}, "calculated_alignment": "straddling (type I)", "layers": [{"material": "BaGeO₃", "is_an_ordered_model_of_an_alloy": false, "strains_along_the_cell_vectors_in_the_plane_percent": [2.0, 2.0], "principal_strains_in_the_plane_percent": [2.0, 2.0], "strain_along_the_growth_percent": -1.02, "mean_bonds_A": {"Ge–O": 1.979}, "mean_B_O_B_angles_degrees": {"in the plane": 180.0, "across the plane": 180.0}, "electronic_permittivity_r2scan": 5.3, "share_of_exact_exchange": 0.189, "orbitals_of_the_edges_r2scan": {"valence": {"O 2p": 0.999}, "conduction": {"O 2s": 0.185, "O 2p": 0.248, "Ge 4s": 0.54, "Ba 6s": 0.02}}, "gap_eV": {"r²SCAN": 0.58, "HSE06": 1.575, "dielectric-dependent hybrid": 1.703, "that hybrid with spin–orbit coupling": 1.7}, "structure_before_relaxing_A": {"symbols": ["O", "O", "O", "O", "O", "O", "O", "O", "O", "O", "O", "O", "Ge", "Ge", "Ge", "Ge", "Ba", "Ba", "Ba", "Ba"], "cell": [[5.652, 0.0, 0.0], [0.0, 5.652, 0.0], [0.0, 0.0, 7.743299]], "positions": [[1.2717, 1.5543, -0.193586], [4.0977, 1.2717, 0.193586], [1.5543, 4.3803, -0.193586], [4.3803, 4.0977, 0.193586], [0.282594, 0.0, 1.935825], [2.543406, 2.826, 1.935825], [1.5543, 1.2717, 4.065236], [4.3803, 1.5543, 3.678063], [1.2717, 4.0977, 4.065236], [4.0977, 4.3803, 3.678063], [-0.282594, 0.0, 5.807474], [3.108594, 2.826, 5.807474], [0.0, 0.0, 0.0], [2.826, 2.826, 0.0], [0.0, 0.0, 3.871649], [2.826, 2.826, 3.871649], [2.826, 0.0, 1.935825], [0.0, 2.826, 1.935825], [2.826, 0.0, 5.807474], [0.0, 2.826, 5.807474]]}, "structure_after_relaxing_A": {"symbols": ["O", "O", "O", "O", "O", "O", "O", "O", "O", "O", "O", "O", "Ge", "Ge", "Ge", "Ge", "Ba", "Ba", "Ba", "Ba"], "cell": [[5.652, 0.0, 0.0], [0.0, 5.652, 0.0], [0.0, 6.2e-05, 7.756273]], "positions": [[1.303932, 1.304073, 7.756279], [4.129932, 1.521989, -6e-06], [1.522068, 4.130073, 7.756279], [4.348068, 4.347989, -6e-06], [0.000109, 1.5e-05, 1.939068], [2.825891, 2.826015, 1.939068], [1.522068, 1.52202, 3.87813], [4.348068, 1.304042, 3.878143], [1.303932, 4.34802, 3.87813], [4.129932, 4.130042, 3.878143], [5.651891, 4.6e-05, 5.817205], [2.826109, 2.826046, 5.817205], [0.0, 0.0, 0.0], [2.826, 2.826, 0.0], [0.0, 3.1e-05, 3.878136], [2.826, 2.826031, 3.878136], [2.826077, 1.5e-05, 1.939068], [-7.7e-05, 2.826015, 1.939068], [2.825923, 4.6e-05, 5.817205], [7.7e-05, 2.826046, 5.817205]]}}, {"material": "KNbO₃", "is_an_ordered_model_of_an_alloy": false, "strains_along_the_cell_vectors_in_the_plane_percent": [0.0, 0.0], "principal_strains_in_the_plane_percent": [0.0, 0.0], "strain_along_the_growth_percent": 0.0, "mean_bonds_A": {"Nb–O": 1.998}, "mean_B_O_B_angles_degrees": {"in the plane": 180.0, "across the plane": 180.0}, "electronic_permittivity_r2scan": 5.73, "share_of_exact_exchange": 0.174, "orbitals_of_the_edges_r2scan": {"valence": {"O 2p": 1.0}, "conduction": {"Nb 4d": 1.0}}, "gap_eV": {"r²SCAN": 1.947, "HSE06": 2.828, "dielectric-dependent hybrid": 2.934, "that hybrid with spin–orbit coupling": 2.889}, "structure_before_relaxing_A": {"symbols": ["O", "O", "O", "O", "O", "O", "O", "O", "O", "O", "O", "O", "Nb", "Nb", "Nb", "Nb", "K", "K", "K", "K"], "cell": [[5.652, 0.0, 0.0], [0.0, 5.652, 0.0], [0.0, 0.0, 7.992]], "positions": [[1.2717, 1.5543, -0.199828], [4.0977, 1.2717, 0.199828], [1.5543, 4.3803, -0.199828], [4.3803, 4.0977, 0.199828], [0.28256, 0.0, 1.998], [2.54344, 2.826, 1.998], [1.2717, 1.5543, 4.195828], [4.0977, 1.2717, 3.796172], [1.5543, 4.3803, 4.195828], [4.3803, 4.0977, 3.796172], [-0.28256, 0.0, 5.994], [3.10856, 2.826, 5.994], [0.0, 0.0, 0.0], [2.826, 2.826, 0.0], [0.0, 0.0, 3.996], [2.826, 2.826, 3.996], [2.826, 0.0, 1.998], [0.0, 2.826, 1.998], [2.826, 0.0, 5.994], [0.0, 2.826, 5.994]]}, "structure_after_relaxing_A": {"symbols": ["O", "O", "O", "O", "O", "O", "O", "O", "O", "O", "O", "O", "Nb", "Nb", "Nb", "Nb", "K", "K", "K", "K"], "cell": [[5.652, 0.0, 0.0], [0.0, 5.652, 0.0], [0.0, 0.0, 7.992261]], "positions": [[1.413109, 1.412932, 7.992041], [4.239109, 1.413068, 0.00022], [1.412891, 4.238932, 7.992041], [4.238891, 4.239068, 0.00022], [-0.000508, -0.000347, 1.998065], [2.826508, 2.825653, 1.998065], [1.413109, 1.412932, 3.99635], [4.239109, 1.413068, 3.99591], [1.412891, 4.238932, 3.99635], [4.238891, 4.239068, 3.99591], [5.652508, 0.000347, 5.994196], [2.825492, 2.826347, 5.994196], [0.0, -0.0, 0.0], [2.826, 2.826, 0.0], [0.0, -0.0, 3.99613], [2.826, 2.826, 3.99613], [2.825328, -0.000307, 1.998065], [0.000672, 2.825693, 1.998065], [2.826672, 0.000307, 5.994196], [-0.000672, 2.826307, 5.994196]]}}], "superlattice": {"thicknesses_A": {"BaGeO₃": 21.3, "KNbO₃": 26.0}, "atoms_held": [1, 3, 6, 8, 11, 14, 17, 20, 23, 26, 29, 31, 34, 36, 39, 42, 45, 48, 51, 53, 56, 59, 63, 66, 70, 73, 76, 79, 82, 85, 89, 92, 95, 98, 102, 105, 108, 111, 115, 118], "structure_before_relaxing_A": {"symbols": ["O", "O", "O", "O", "O", "O", "O", "O", "O", "O", "O", "O", "O", "O", "O", "O", "O", "O", "O", "O", "O", "O", "O", "O", "O", "O", "O", "O", "O", "O", "O", "O", "O", "Ge", "Ge", "Ge", "Ge", "Ge", "Ge", "Ge", "Ge", "Ge", "Ge", "Ge", "Ba", "Ba", "Ba", "Ba", "Ba", "Ba", "Ba", "Ba", "Ba", "Ba", "Ba", "O", "O", "O", "O", "O", "O", "O", "O", "O", "O", "O", "O", "O", "O", "O", "O", "O", "O", "O", "O", "O", "O", "O", "O", "O", "O", "O", "O", "O", "O", "O", "O", "O", "O", "O", "O", "O", "O", "O", "Nb", "Nb", "Nb", "Nb", "Nb", "Nb", "Nb", "Nb", "Nb", "Nb", "Nb", "Nb", "Nb", "K", "K", "K", "K", "K", "K", "K", "K", "K", "K", "K", "K", "K"], "cell": [[5.652, 0.0, 0.0], [0.0, 5.652, 0.0], [0.0, 0.00017, 47.304599]], "positions": [[1.303932, 1.304011, 6e-06], [1.303932, 1.304073, 7.756279], [1.303932, 1.304135, 15.512552], [4.129932, 1.522051, 7.756267], [4.129932, 1.522113, 15.51254], [1.522068, 4.130011, 6e-06], [1.522068, 4.130073, 7.756279], [1.522068, 4.130135, 15.512552], [4.348068, 4.348051, 7.756267], [4.348068, 4.348113, 15.51254], [0.000109, 1.5e-05, 1.939068], [0.000109, 7.7e-05, 9.695341], [0.000109, 0.000139, 17.451614], [2.825891, 2.826015, 1.939068], [2.825891, 2.826077, 9.695341], [2.825891, 2.826139, 17.451614], [1.522068, 1.52202, 3.87813], [1.522068, 1.522082, 11.634403], [1.522068, 1.522144, 19.390676], [4.348068, 1.304042, 3.878143], [4.348068, 1.304104, 11.634416], [4.348068, 1.304166, 19.390689], [1.303932, 4.34802, 3.87813], [1.303932, 4.348082, 11.634403], [1.303932, 4.348144, 19.390676], [4.129932, 4.130042, 3.878143], [4.129932, 4.130104, 11.634416], [4.129932, 4.130166, 19.390689], [5.651891, 4.6e-05, 5.817205], [5.651891, 0.000108, 13.573478], [2.826109, 2.826046, 5.817205], [2.826109, 2.826108, 13.573478], [2.826109, 2.82617, 21.329751], [-0.0, 0.0, 0.0], [-0.0, 6.2e-05, 7.756273], [-0.0, 0.000124, 15.512546], [2.826, 2.826062, 7.756273], [2.826, 2.826124, 15.512546], [-0.0, 3.1e-05, 3.878136], [-0.0, 9.3e-05, 11.634409], [-0.0, 0.000155, 19.390682], [2.826, 2.826031, 3.878136], [2.826, 2.826093, 11.634409], [2.826, 2.826155, 19.390682], [2.826077, 1.5e-05, 1.939068], [2.826077, 7.7e-05, 9.695341], [2.826077, 0.000139, 17.451614], [5.651923, 2.826015, 1.939068], [5.651923, 2.826077, 9.695341], [5.651923, 2.826139, 17.451614], [2.825923, 4.6e-05, 5.817205], [2.825923, 0.000108, 13.573478], [7.7e-05, 2.826046, 5.817205], [7.7e-05, 2.826108, 13.573478], [7.7e-05, 2.82617, 21.329751], [1.413109, 1.413103, 23.327596], [1.413109, 1.413103, 31.319857], [1.413109, 1.413103, 39.312118], [4.239109, 1.413238, 23.328036], [4.239109, 1.413238, 31.320297], [4.239109, 1.413239, 39.312558], [4.239109, 1.413068, 0.00022], [1.412891, 4.239102, 23.327596], [1.412891, 4.239103, 31.319857], [1.412891, 4.239102, 39.312118], [4.238891, 4.239238, 23.328036], [4.238891, 4.239239, 31.320297], [4.238891, 4.239238, 39.312558], [4.238891, 4.239068, 0.00022], [5.651492, 5.651824, 25.325881], [5.651492, 5.651824, 33.318142], [5.651492, 5.651824, 41.310403], [2.826508, 2.825824, 25.325881], [2.826508, 2.825824, 33.318142], [2.826508, 2.825824, 41.310403], [1.413109, 1.413103, 27.324166], [1.413109, 1.413103, 35.316427], [1.413109, 1.413103, 43.308688], [4.239109, 1.413239, 27.323726], [4.239109, 1.413239, 35.315987], [4.239109, 1.413238, 43.308248], [1.412891, 4.239102, 27.324166], [1.412891, 4.239102, 35.316427], [1.412891, 4.239103, 43.308688], [4.238891, 4.239238, 27.323726], [4.238891, 4.239238, 35.315987], [4.238891, 4.239238, 43.308248], [0.000508, 0.000517, 21.329751], [0.000508, 0.000517, 29.322012], [0.000508, 0.000517, 37.314273], [0.000508, 0.000517, 45.306534], [2.825492, 2.826518, 29.322012], [2.825492, 2.826518, 37.314273], [2.825492, 2.826518, 45.306534], [-0.0, 0.00017, 23.327816], [-0.0, 0.00017, 31.320077], [-0.0, 0.00017, 39.312338], [2.826, 2.82617, 23.327816], [2.826, 2.82617, 31.320077], [2.826, 2.826171, 39.312338], [2.826, 2.826, 0.0], [-0.0, 0.00017, 27.323946], [-0.0, 0.00017, 35.316207], [-0.0, 0.00017, 43.308468], [2.826, 2.826171, 27.323946], [2.826, 2.82617, 35.316207], [2.826, 2.82617, 43.308468], [2.825328, 5.651864, 25.325881], [2.825328, 5.651864, 33.318142], [2.825328, 5.651864, 41.310403], [0.000672, 2.825864, 25.325881], [0.000672, 2.825864, 33.318142], [0.000672, 2.825864, 41.310403], [2.826672, 0.000477, 21.329751], [2.826672, 0.000477, 29.322012], [2.826672, 0.000477, 37.314273], [2.826672, 0.000477, 45.306534], [5.651328, 2.826477, 29.322012], [5.651328, 2.826477, 37.314273], [5.651328, 2.826478, 45.306534]]}, "structure_after_relaxing_A": {"symbols": ["O", "O", "O", "O", "O", "O", "O", "O", "O", "O", "O", "O", "O", "O", "O", "O", "O", "O", "O", "O", "O", "O", "O", "O", "O", "O", "O", "O", "O", "O", "O", "O", "O", "Ge", "Ge", "Ge", "Ge", "Ge", "Ge", "Ge", "Ge", "Ge", "Ge", "Ge", "Ba", "Ba", "Ba", "Ba", "Ba", "Ba", "Ba", "Ba", "Ba", "Ba", "Ba", "O", "O", "O", "O", "O", "O", "O", "O", "O", "O", "O", "O", "O", "O", "O", "O", "O", "O", "O", "O", "O", "O", "O", "O", "O", "O", "O", "O", "O", "O", "O", "O", "O", "O", "O", "O", "O", "O", "O", "Nb", "Nb", "Nb", "Nb", "Nb", "Nb", "Nb", "Nb", "Nb", "Nb", "Nb", "Nb", "Nb", "K", "K", "K", "K", "K", "K", "K", "K", "K", "K", "K", "K", "K"], "cell": [[5.652, 0.0, 0.0], [0.0, 5.652, 0.0], [0.0, 0.00017, 47.304599]], "positions": [[1.39434, 1.392852, -0.011862], [1.303932, 1.304073, 7.756279], [1.238716, 1.212892, 15.551179], [4.129932, 1.522051, 7.756267], [4.125249, 1.47513, 15.491429], [1.405811, 4.252559, -0.037701], [1.522068, 4.130073, 7.756279], [1.586275, 4.043312, 15.547927], [4.348068, 4.348051, 7.756267], [4.34753, 4.301976, 15.490411], [0.016188, -0.051427, 1.905673], [0.000109, 7.7e-05, 9.695341], [-0.159479, 0.001998, 17.459484], [2.842941, 2.878704, 1.991361], [2.825891, 2.826077, 9.695341], [2.975659, 2.826327, 17.458811], [1.56281, 1.549109, 3.877162], [1.522068, 1.522082, 11.634403], [1.603845, 1.663226, 19.400364], [4.40121, 1.269242, 3.862215], [4.348068, 1.304104, 11.634416], [4.382943, 1.373054, 19.434371], [1.34522, 4.334794, 3.874298], [1.303932, 4.348082, 11.634403], [1.192261, 4.469716, 19.410196], [4.183793, 4.158479, 3.882261], [4.129932, 4.130104, 11.634416], [4.112807, 4.174027, 19.440633], [5.669365, -0.029019, 5.822595], [5.651891, 0.000108, 13.573478], [2.846071, 2.859421, 5.809463], [2.826109, 2.826108, 13.573478], [2.93307, 2.828544, 21.366821], [-0.00256, 0.006312, -0.055278], [0.0, 6.2e-05, 7.756273], [-0.158906, 0.115494, 15.526644], [2.826, 2.826062, 7.756273], [2.978433, 2.940094, 15.525961], [-0.083026, -0.099372, 3.874346], [0.0, 9.3e-05, 11.634409], [-0.220199, -0.136149, 19.400262], [2.738878, 2.924627, 3.888831], [2.826, 2.826093, 11.634409], [3.031306, 2.6866, 19.400783], [2.819338, 0.044525, 1.939954], [2.826077, 7.7e-05, 9.695341], [2.678533, -0.003428, 17.490188], [5.645202, 2.780867, 1.940102], [5.651923, 2.826077, 9.695341], [5.784044, 2.829381, 17.451141], [2.819021, 0.037809, 5.820096], [2.825923, 0.000108, 13.573478], [-0.008506, 2.789339, 5.820383], [7.7e-05, 2.826108, 13.573478], [0.136258, 2.817521, 21.277401], [1.387905, 1.421916, 23.317578], [1.413109, 1.413103, 31.319857], [1.416806, 1.458886, 39.316627], [4.234275, 1.423239, 23.386532], [4.239109, 1.413238, 31.320297], [4.237257, 1.459916, 39.316023], [4.263499, 1.393673, -0.009636], [1.39202, 4.22809, 23.31606], [1.412891, 4.239103, 31.319857], [1.419263, 4.275928, 39.32022], [4.237733, 4.237414, 23.385172], [4.238891, 4.239239, 31.320297], [4.233228, 4.277401, 39.319897], [4.262148, 4.259517, -0.038751], [5.684748, 5.651587, 25.334198], [5.651492, 5.651824, 33.318142], [5.652792, 5.659607, 41.313727], [2.826022, 2.82755, 25.337061], [2.826508, 2.825824, 33.318142], [2.827426, 2.829403, 41.318439], [1.455524, 1.413637, 27.335943], [1.413109, 1.413103, 35.316427], [1.414147, 1.379299, 43.316904], [4.281527, 1.41216, 27.324685], [4.239109, 1.413239, 35.315987], [4.240533, 1.37616, 43.317304], [1.45542, 4.23919, 27.337052], [1.412891, 4.239102, 35.316427], [1.416666, 4.205244, 43.314904], [4.281647, 4.240047, 27.325011], [4.238891, 4.239238, 35.315987], [4.242858, 4.202276, 43.315479], [-0.100595, 0.009151, 21.375466], [0.014925, 0.000485, 29.324018], [0.000508, 0.000517, 37.314273], [0.004011, 0.002012, 45.344623], [2.847083, 2.826185, 29.325808], [2.825492, 2.826518, 37.314273], [2.830082, 2.808368, 45.295845], [0.091187, -0.004127, 23.335907], [0.0, 0.00017, 31.320077], [0.0001, -0.111164, 39.360451], [2.951006, 2.824333, 23.339569], [2.826, 2.82617, 31.320077], [2.82594, 2.719441, 39.281087], [2.82629, 2.854632, -0.108241], [-0.111445, 0.00013, 27.33149], [0.0, 0.00017, 35.316207], [0.002675, 0.116213, 43.400684], [2.713044, 2.826386, 27.331805], [2.826, 2.82617, 35.316207], [2.828828, 2.943603, 43.248483], [2.824055, 5.652127, 25.341818], [2.825328, 5.651864, 33.318142], [2.827471, 5.663611, 41.318884], [0.009026, 2.825429, 25.357638], [0.000672, 2.825864, 33.318142], [0.001991, 2.819722, 41.320183], [2.770348, -0.012133, 21.294475], [2.803252, 0.000233, 29.337572], [2.826672, 0.000477, 37.314273], [2.829075, 0.033057, 45.323629], [5.628597, 2.826137, 29.33752], [5.651328, 2.826477, 37.314273], [5.655193, 2.854756, 45.32366]]}}, "run_times": ["r²SCAN relaxation of a strained layer in the DFT code, 4 runs (20 atoms): 16 to 54 s each on 16 vCPUs (AMD EPYC, Intel Xeon).", "r²SCAN bands and permittivity of a strained layer in the DFT code, 2 runs (20 atoms): 78 to 115 s each on 16 vCPUs (Intel Xeon).", "r²SCAN, HSE06, dielectric-dependent hybrid and spin–orbit levels of a strained layer in the DFT code, 2 runs (20 atoms): 92 to 142 s each on 16 vCPUs (AMD EPYC).", "r²SCAN relaxation of the superlattice (120 atoms): 388 s on 16 vCPUs (Intel Xeon)."]}